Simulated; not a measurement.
{"fragment": "CHCCHCHC", "formula": "C5H3", "face": "θ-CuAl₂(001)", "about": "Part of a network of reactions for the thermal atomic layer deposition of CuAl2 on itself. The slab was cut from the crystal at rev-vdW-DF2's lattice (a = 6.044, c = 4.870 Å), and is 7.1 Å thick, with its lowest 55% of atoms held and Al outermost. In rev-vdW-DF2 it had the lowest surface energy of 29 endings of 9 low-index faces that aren't polar, each in its smallest cell, at chemical potentials midway between those of the film's equilibria with its two neighbouring solids. In rev-vdW-DF2's tests of this slab with Cl, CO and an adatom, a finer k-mesh than the energies' moved an energy of adsorption by up to 0.07 eV (5.8%), a wider cell (where the site was the same) by 0.02 eV (1.8%), and more held layers by 0.10 eV (8.0%), where the percentages are of those energies' mean size. The film is taken to be this form of the crystal, though it may grow in another, or be amorphous.", "method": "Plane-wave PAW DFT. rev-vdW-DF2 made the structures and vibrations, from starts that learned potentials proposed, and r²SCAN+rVV10, optB88-vdW and RPBE are single points on those structures. optB88-vdW is close kin to rev-vdW-DF2, so their agreement shows little, and RPBE has no dispersion, so it binds large fragments too weakly. A star marks what is adsorbed. Each fragment is alone in its cell on a clean face, where a film that grows is crowded and rough. Energies are electronic, with no zero-point energy unless they say so. The slab is Al64Cu24, with its lowest 48 atoms held, in a cell of 1.46 nm² by 25 Å, with a dipole correction. Its k-mesh is 3×3 for structures and 3×3 for energies, which are extrapolated from a Gaussian smearing of 0.2 eV. Each energy had a search for lower electronic states. rev-vdW-DF2's also tested for a magnet, and the other methods have spin only where it found one. Free molecules and solids were relaxed in rev-vdW-DF2 too, in cells and meshes of their own, and each method has one cutoff for them and the slab. Atoms count as bonded within 1.22 times the sum of their covalent radii plus 0.1 Å, and hollows of different stacking aren't told apart. Wavenumbers are with the slab held still, so by the reduced mass the stretch of a bond to one of its atoms is too low, by up to about half where that atom is much the lighter.", "search": "The learned potential PET-MAD relaxed 112 starts, which were made by docking it at random sites. It then tried 96 changes to the lowest. Another learned potential relaxed 144 more starts. DFT relaxed 2 of the proposed structures.", "known_errors": ["Against 9 binding energies of H, O and small molecules on Ru, Rh and Ir, derived from measurements, the mean absolute error was 0.33 eV (29% of the mean size) in rev-vdW-DF2, 0.49 (43%) in r²SCAN+rVV10, 0.33 (29%) in optB88-vdW and 0.29 (25%) in RPBE. In rev-vdW-DF2, all of them were too strong. RPBE's error is mostly that of NH₃ and two alkanes, which it binds too weakly or not at all. In rev-vdW-DF2, 7 differences between them of over 0.2 eV (0.61 on average) were 25% off, and 100% had the right sign. So rev-vdW-DF2 missed our pass mark (0.2 eV and 25%, with differences under 50% off and 85% right in sign). Trends between faces are barely tested. No measured case had a halogen, a precursor or a large ligand, or was on Mo or a compound.", "A random 75 early fragments were searched again, about three times as hard and from another seed. In rev-vdW-DF2 that found a state over 0.1 eV lower (3% of a mean formation energy) in 6 of them, by at most 0.8 eV. The larger ones among them had had about 50 to 65 starts on PET-MAD, where later ones have 112."], "first_starts_that_became_something_else_on_PET-MAD": {"cyclo[CCHCCHCH]*": 3, "cyclo[C(CH)CCHCH]*": 2, "cyclo[CCH(CCH)CH]*": 2, "CHCCHCCH*": 1}, "formation_energy_eV": {"reaction": "5 CH4(g) → CHCCHCHC* + 8.5 H2(g)", "rev-vdW-DF2": 5.71, "r²SCAN+rVV10": 6.37, "optB88-vdW": 5.48, "RPBE": 6.94, "range": "1.46 eV, 24% of their mean size (0.89 eV without RPBE)", "signs": "agree"}, "in_rev-vdW-DF2": {"bonded": "C to 3 Al; C to 1 Al; C to 2 Al", "bonds_to_the_slab_Å": {"C1–Al(s)": [1.96, 2.06, 2.07], "C6–Al(s)": [2.0], "C7–Al(s)": [2.03, 2.06]}, "own_bonds_Å": {"C1–C2": 1.43, "C2–H3": 1.1, "C2–C4": 1.41, "C4–H5": 1.1, "C4–C6": 1.41, "C6–C7": 1.43, "C7–H8": 1.11}, "bader_charge_e": -3.68, "bader_charges_e": {"C1": -1.84, "C2": -0.02, "H3": 0.02, "C4": -0.05, "H5": 0.01, "C6": -0.62, "C7": -1.2, "H8": 0.01}, "work_function_eV": {"clean": 4.06, "with_it": 4.0}, "largest_move_of_a_slab_atom_Å": 0.61, "poses_and_their_eV_above_it_on_the_structures_mesh": [["C to 3 Al; C to 1 Al; C to 2 Al", 0.0], ["C to 3 Al; C to 1 Al; C to 2 Al", 0.22]], "structure_Å": "C1 0.00 0.00 1.33; C2 -0.49 -0.38 2.62; H3 0.06 -0.07 3.52; C4 -1.63 -1.20 2.81; H5 -1.88 -1.53 3.82; C6 -2.38 -1.55 1.68; C7 -3.49 -2.43 1.50; H8 -3.91 -2.97 2.37; Al(s) -1.55 -0.61 0.12; Al(s) 0.68 1.52 0.32; Al(s) 1.22 -1.35 0.34; Al(s) -2.65 -3.60 0.02; Al(s) -4.74 -1.59 0.15"}, "run_times": ["a search for a fragment's poses with the learned potential PET-MAD (96 atoms): 559 s on 16 vCPUs (AMD EPYC).", "relaxations with a learned potential, and not DFT (96 atoms): 25 s on one shared H100.", "rev-vdW-DF2 relaxation of a slab, 3 runs (88 to 96 atoms): 45 to 422 s each on 16 vCPUs (AMD EPYC, Intel Xeon).", "rev-vdW-DF2 single point on a slab, with a search for lower electronic states, 3 runs (88 to 96 atoms): 29 to 290 s each on 16 vCPUs (AMD EPYC, Intel Xeon).", "r²SCAN+rVV10 single point on a slab, with a search for lower electronic states, 2 runs (88 to 96 atoms): 112 to 297 s each on 16 vCPUs (AMD EPYC, Intel Xeon).", "optB88-vdW single point on a slab, with a search for lower electronic states, 2 runs (88 to 96 atoms): 32 to 68 s each on 16 vCPUs (AMD EPYC, Intel Xeon).", "RPBE single point on a slab, with a search for lower electronic states, 2 runs (88 to 96 atoms): 34 to 55 s each on 16 vCPUs (AMD EPYC, Intel Xeon).", "rev-vdW-DF2 force constants of an adsorbate by finite differences in the DFT code, 2 runs (96 atoms): 652 to 2,047 s each on 16 vCPUs (AMD EPYC, Intel Xeon)."]}